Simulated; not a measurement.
{"material": "P-3m1 Ni₂In₃(10-10) on Pnma NiGe(011)", "family": "joints between two conductors", "design": {"substrate": "NiGe", "film": "Ni2In3", "fit": 1}, "method": "One abrupt interface between two stoichiometric slabs in vacuum, at 0 K, with the film strained to the substrate. Indices are on the axes of each space group's standard setting. Each crystal was relaxed beforehand in r²SCAN+rVV10 in VASP. The learned potential PET-MAD ranked its faces and endings, and with D3 chose the arrangement, and but for magnetic metals and some other magnets set the film's thinning and inner displacements and each slab's far face, which DFT holds as they are. r²SCAN+rVV10 in our DFT code (PAW, 480 eV, dipole correction) relaxed up to 6 Å on each side of the interface, and the same atoms of each slab alone, for up to three pairs of endings. The values are those of the pair with the highest work of separation less the cost of its two cuts, which is the potential's less what the bare slabs gain in DFT.", "check_against_measurements": {"summary": "The works were compared with published values for 30 pairs. The 6 pairs of solid elements, whose values rest on estimated surface energies, were 0.27 J/m² off (root mean square), but the 24 of a metal on a carbide, nitride or boride, mostly measured as liquid drops and then raised by 28% (the median by which the solid metals' calculated surface energies exceed their liquids' measured surface tensions), were 1.3 J/m² too high on average, and their differences hardly beat predicting none (1.15 against 1.26 J/m²). The work functions of 41 faces, nearly all of elements, were 0.31 eV off, and 0.11 eV too low on average. Works between other compounds, and the distance, are unchecked. About a fifth of the library was added after this comparison: most of its magnets, ordered alloys and semimetals, every crystal of over 24 atoms, and those with Pr, Nd or a noble gas.", "properties": {"work of separation": {"bar": "missed, with an error in a change of 1.18 J/m², against a bar of 0.45 and 1.44 for predicting no change", "least_change_taken_as_resolved": "1.45 J/m²"}, "contact potential": {"bar": "missed, with an error in a change of 0.41 eV, against a bar of 0.30 and 0.82 for predicting no change", "least_change_taken_as_resolved": "0.45 eV"}}}, "warnings": ["Nothing tests how far the two crystals would react in time, or whether this interface could be grown. Other faces, endings or oxygen contents can give very different values."], "substrate": {"formula": "NiGe", "space_group": "Pnma", "lattice_lengths_A": [5.315, 3.426, 5.777], "face": "(011)", "cells_in_the_ending": 1, "outer_planes_before_relaxing": "Ge₂, Ni₂ at 0.8 Å, Ni₂ at 1.2 Å, Ge₂ at 2.0 Å", "on_the_relaxed_bare_face": "each element's outermost atom lies at a depth of 0.0 Å for Ge and 0.9 Å for Ni", "bare_work_function_eV": 4.79}, "film": {"formula": "Ni2In3", "space_group": "P-3m1", "lattice_lengths_A": [4.377, 4.377, 5.264], "face": "(10-10)", "cells_in_the_ending": 1, "outer_planes_before_relaxing": "NiIn, NiIn at 1.3 Å, In at 2.5 Å", "on_the_relaxed_bare_face": "each element's outermost atom lies at a depth of 0.0 Å for In and 0.2 Å for Ni", "note": "The lattice lengths are the unstrained crystal's, and the bare levels the strained film's.", "bare_work_function_eV": 4.3}, "fit": "3 cells of Ni₂In₃(10-10) on 2 of NiGe(011), with [0001] along [100], in 71.4 Å² and 124 atoms; the film is strained by +2.3% and +1.0% in the plane and −1.1% along its normal", "values": {"work_of_separation_J_per_m2": 2.57, "shortest_distance_across_A": 2.18, "contact_potential_eV": -0.49}, "standard_errors": {}, "definitions": {"work_of_separation_J_per_m2": "The energy to part the interface into two relaxed slabs, with the film still strained.", "shortest_distance_across_A": "The shortest distance between an atom of the substrate and one of the film.", "contact_potential_eV": "The film's work function less the substrate's, on the bare faces that join."}, "search": ["the learned potential PET-MAD, with D3's dispersion, relaxed 32 placings of 2 pairs of endings, and has a work of separation of 2.62 J/m² for this one", "NiGe ends, before relaxing and in one cell of its face, in Ge₂, Ni₂ at 0.8 Å, Ni₂ at 1.2 Å, Ge₂ at 2.0 Å", "Ni₂In₃ ends, before relaxing and in one cell of its face, in NiIn, NiIn at 1.3 Å, In at 2.5 Å"], "other_endings": ["in the same DFT with Ni₂In₃ ending in In, NiIn at 1.3 Å, NiIn at 2.5 Å, which ranks 0.43 J/m² behind: contact potential −0.62 eV and work of separation 2.15 J/m², with a bare work function of 4.17 eV for Ni₂In₃ and Ni–Ge nearest across (its joined cell's furthest atom, of In, moved 0.49 Å)"], "bonding": "shortest distance across 2.18 Å (Ni–Ge, the film's atom first); contacts within 1.17 times their covalent radii and 0.7 Å of both atoms' shortest: Ni–Ge 11.2 per nm² at 2.18–2.56 Å, In–Ni 9.8 per nm² at 2.55–3.10 Å, Ni–Ni 5.6 per nm² at 2.59–2.76 Å, In–Ge 1.4 per nm² at 2.98 Å", "structure": {"cell_A": [[5.315, 0.0, 0.0], [0.0, 13.433, 0.0], [0.0, 0.0, 40.32]], "symbols": "Ge Ge Ni Ni Ni Ni Ge Ge Ge Ge Ni Ni Ni Ni Ge Ge Ge Ge Ni Ni Ni Ni Ge Ge Ge Ge Ni Ni Ni Ni Ge Ge Ge Ge Ni Ni Ni Ni Ge Ge Ge Ge Ni Ni Ni Ni Ge Ge Ge Ge Ni Ni Ni Ni Ge Ge Ge Ge Ni Ni Ni Ni Ge Ge In Ni In Ni In In Ni In Ni In In Ni In Ni In In Ni In Ni In In Ni In Ni In In Ni In Ni In In Ni In Ni In In Ni In Ni In In Ni In Ni In In Ni In Ni In In Ni In Ni In In Ni In Ni In", "substrate_atoms": 64, "positions_from_the_learned_potential_A": [[1.71, 6.66, 7.28], [0.95, 3.31, 7.28], [2.63, 1.95, 8.13], [0.03, 5.31, 8.13], [2.58, 4.66, 8.35], [0.08, 1.3, 8.35], [3.67, 6.65, 9.05], [4.31, 3.29, 9.05], [1.61, 1.51, 10.16], [1.05, 4.87, 10.16], [2.72, 3.47, 10.92], [5.26, 0.11, 10.93], [2.64, 6.29, 11.25], [0.02, 2.93, 11.25], [3.68, 1.53, 12.08], [4.29, 4.89, 12.08], [1.62, 3.22, 13.01], [1.01, 6.6, 13.04], [2.67, 5.2, 13.84], [5.29, 1.81, 13.85], [2.63, 1.21, 14.14], [0.04, 4.65, 14.15], [3.62, 3.23, 14.83], [4.26, 6.58, 15.03], [1.66, 4.88, 15.99], [1.05, 1.4, 15.9], [2.74, 0.14, 16.88], [5.28, 3.45, 16.43], [2.55, 2.82, 16.92], [5.29, 6.15, 17.08], [3.75, 4.5, 17.9], [4.44, 1.73, 17.63], [1.71, 13.38, 7.28], [0.95, 10.02, 7.28], [2.63, 8.67, 8.13], [0.03, 12.03, 8.13], [2.58, 11.38, 8.35], [0.08, 8.02, 8.35], [3.67, 13.37, 9.05], [4.31, 10.01, 9.05], [1.61, 8.23, 10.16], [1.05, 11.59, 10.16], [2.72, 10.19, 10.92], [5.26, 6.83, 10.93], [2.64, 13.01, 11.25], [0.02, 9.65, 11.25], [3.68, 8.24, 12.08], [4.29, 11.6, 12.08], [1.64, 9.91, 13.07], [1.02, 13.25, 13.04], [2.68, 11.86, 13.92], [5.29, 8.53, 13.92], [2.61, 7.99, 14.24], [0.06, 11.32, 14.21], [3.75, 9.93, 15.08], [4.27, 13.25, 15.02], [1.65, 11.55, 16.13], [1.01, 8.22, 16.14], [2.68, 6.76, 16.87], [5.28, 10.19, 17.05], [2.69, 9.58, 17.1], [0.06, 13.0, 17.08], [3.69, 11.8, 18.17], [4.2, 8.07, 18.07], [3.25, 12.28, 33.04], [2.77, 1.08, 31.8], [0.09, 1.08, 31.89], [4.23, 12.27, 30.51], [1.58, 12.28, 30.51], [3.53, 1.08, 29.3], [2.73, 12.27, 28.06], [0.05, 12.27, 28.01], [4.24, 10.03, 26.79], [1.61, 10.03, 26.83], [3.49, 12.27, 25.56], [2.74, 1.08, 24.32], [0.05, 1.08, 24.29], [4.26, 12.28, 23.08], [1.65, 12.29, 23.16], [3.4, 10.04, 21.88], [2.81, 12.18, 20.48], [0.15, 12.12, 20.72], [4.14, 9.92, 19.43], [1.5, 9.98, 19.33], [3.25, 3.32, 33.04], [2.77, 5.56, 31.8], [0.09, 5.56, 31.89], [4.23, 3.32, 30.51], [1.58, 3.32, 30.51], [3.53, 5.56, 29.3], [2.73, 3.32, 28.06], [0.05, 3.31, 28.01], [4.24, 1.07, 26.79], [1.61, 1.08, 26.83], [3.49, 3.31, 25.56], [2.74, 5.56, 24.32], [0.05, 5.56, 24.29], [4.26, 3.31, 22.98], [1.62, 3.32, 23.05], [3.45, 1.1, 21.78], [2.79, 3.47, 20.02], [0.1, 3.32, 20.43], [4.24, 0.52, 19.43], [1.61, 0.95, 19.19], [3.25, 7.8, 33.04], [2.77, 10.04, 31.8], [0.09, 10.04, 31.89], [4.23, 7.79, 30.51], [1.58, 7.8, 30.51], [3.53, 10.03, 29.3], [2.73, 7.8, 28.06], [0.05, 7.79, 28.01], [4.24, 5.55, 26.79], [1.61, 5.56, 26.83], [3.49, 7.79, 25.56], [2.74, 10.04, 24.32], [0.05, 10.03, 24.29], [4.25, 7.79, 23.12], [1.64, 7.78, 23.17], [3.44, 5.54, 21.8], [2.74, 7.85, 20.6], [0.08, 7.91, 20.79], [4.16, 6.08, 19.41], [1.51, 5.83, 19.24]], "relaxed_positions_A": [[1.71, 6.66, 7.28], [0.95, 3.31, 7.28], [2.63, 1.95, 8.13], [0.03, 5.31, 8.13], [2.58, 4.66, 8.35], [0.08, 1.3, 8.35], [3.67, 6.65, 9.05], [4.31, 3.29, 9.05], [1.61, 1.51, 10.16], [1.05, 4.87, 10.16], [2.72, 3.47, 10.92], [5.26, 0.11, 10.93], [2.64, 6.29, 11.25], [0.02, 2.93, 11.25], [3.68, 1.53, 12.08], [4.29, 4.89, 12.08], [1.62, 3.21, 13.02], [1.01, 6.59, 13.06], [2.68, 5.19, 13.86], [5.29, 1.8, 13.85], [2.63, 1.19, 14.14], [0.03, 4.63, 14.16], [3.62, 3.21, 14.87], [4.28, 6.57, 15.06], [1.67, 4.88, 16.02], [1.04, 1.42, 15.93], [2.73, 0.16, 16.91], [5.28, 3.47, 16.48], [2.55, 2.82, 16.97], [5.3, 6.16, 17.12], [3.74, 4.53, 17.93], [4.43, 1.73, 17.67], [1.71, 13.38, 7.28], [0.95, 10.02, 7.28], [2.63, 8.67, 8.13], [0.03, 12.03, 8.13], [2.58, 11.38, 8.35], [0.08, 8.02, 8.35], [3.67, 13.37, 9.05], [4.31, 10.01, 9.05], [1.61, 8.23, 10.16], [1.05, 11.59, 10.16], [2.72, 10.19, 10.92], [5.26, 6.83, 10.93], [2.64, 13.01, 11.25], [0.02, 9.65, 11.25], [3.68, 8.24, 12.08], [4.29, 11.6, 12.08], [1.66, 9.9, 13.08], [1.01, 13.23, 13.06], [2.68, 11.85, 13.93], [5.3, 8.53, 13.94], [2.62, 7.97, 14.23], [0.06, 11.3, 14.21], [3.75, 9.92, 15.12], [4.27, 13.23, 15.04], [1.66, 11.56, 16.18], [1.01, 8.22, 16.2], [2.69, 6.76, 16.91], [5.29, 10.2, 17.08], [2.7, 9.6, 17.15], [0.04, 13.02, 17.11], [3.68, 11.79, 18.18], [4.19, 8.07, 18.12], [3.25, 12.28, 33.07], [2.76, 1.08, 31.83], [0.08, 1.08, 31.92], [4.22, 12.27, 30.54], [1.57, 12.27, 30.54], [3.52, 1.07, 29.33], [2.72, 12.27, 28.09], [0.04, 12.27, 28.04], [4.24, 10.02, 26.82], [1.61, 10.03, 26.86], [3.48, 12.27, 25.59], [2.73, 1.08, 24.35], [0.05, 1.07, 24.32], [4.25, 12.29, 23.1], [1.64, 12.29, 23.17], [3.4, 10.04, 21.92], [2.8, 12.18, 20.51], [0.13, 12.1, 20.74], [4.16, 9.93, 19.47], [1.51, 9.96, 19.38], [3.25, 3.32, 33.07], [2.76, 5.56, 31.83], [0.08, 5.56, 31.92], [4.22, 3.31, 30.54], [1.57, 3.32, 30.54], [3.52, 5.55, 29.33], [2.72, 3.31, 28.09], [0.04, 3.31, 28.04], [4.24, 1.07, 26.82], [1.61, 1.07, 26.86], [3.48, 3.31, 25.59], [2.73, 5.56, 24.35], [0.05, 5.55, 24.32], [4.25, 3.31, 23.02], [1.61, 3.31, 23.08], [3.45, 1.11, 21.81], [2.79, 3.46, 20.0], [0.09, 3.33, 20.47], [4.23, 0.51, 19.46], [1.61, 0.92, 19.23], [3.25, 7.8, 33.07], [2.76, 10.04, 31.83], [0.08, 10.03, 31.92], [4.22, 7.79, 30.54], [1.57, 7.8, 30.54], [3.52, 10.03, 29.33], [2.72, 7.79, 28.09], [0.04, 7.79, 28.04], [4.24, 5.54, 26.82], [1.61, 5.55, 26.86], [3.48, 7.79, 25.59], [2.73, 10.04, 24.35], [0.05, 10.03, 24.32], [4.23, 7.77, 23.15], [1.63, 7.78, 23.22], [3.42, 5.52, 21.83], [2.74, 7.84, 20.67], [0.07, 7.92, 20.84], [4.18, 6.08, 19.46], [1.52, 5.86, 19.28]], "largest_force_eV_per_A": 0.016}, "run_times": ["structure search with the learned potential PET-MAD and D3 (124 atoms): 129 s on 16 vCPUs (Intel Xeon).", "r²SCAN+rVV10 relaxation of a slab in our DFT code, 5 runs (60 to 124 atoms): 79 to 869 s each on 16 vCPUs (AMD EPYC, Intel Xeon).", "r²SCAN+rVV10 single point of a slab in our DFT code, 2 runs (124 atoms): 268 to 366 s each on 60 vCPUs (Intel Xeon).", "r²SCAN+rVV10 single point of a slab in our DFT code, 3 runs (60 to 64 atoms): 113 to 693 s each on 16 vCPUs (Intel Xeon)."]}